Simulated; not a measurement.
{"formula": "CaSn3S4", "space_group": "Pm", "property": "large polarons", "method": {"name": "r²SCAN+rVV10, by Fröhlich's model and Feynman's solution of it, from the band masses, the Born charges and the vibrations at Γ, with the response to a field in r²SCAN", "program": "dft", "known_error": "In our tests on six simple semiconductors and halides, the electrons' coupling lay within 20% of the value that follows from measurements in five (listed by Devreese, arXiv:cond-mat/0004497) and was half of it in CuCl (whose measured phonon we took from memory), and holes, edges of d or f bands and compounds of Pb, Bi or Po weren't tested."}, "notes": ["Spin–orbit coupling is left out. Where an edge is made of the levels of Sn, other than s levels, it can change that carrier's mass severalfold, and the other values change with the mass.", "Masses are in electron masses, at the polar phonons' energy from each band edge, and α is the Fröhlich coupling. The model leaves out short-range forces, which can trap a carrier whatever its α.", "Here k is in the reciprocal vectors of the cell that is given."], "caution": "Some of these results are doubtful; see the notes after them.", "values": {"electron_frohlich_coupling": 0.554, "electron_polaron_binding_meV": 16, "electron_polaron_mass_m_e": 0.25, "hole_frohlich_coupling": 0.555, "hole_polaron_binding_meV": 15, "hole_polaron_mass_m_e": 0.23, "mean_longitudinal_polar_phonon_meV": 28}, "structure": {"cell": {"a": 4.204, "b": 4.015, "c": 11.444, "beta": 95.91}, "sites": [["Ca", "1a", 0, 0, 0], ["Sn", "1a", 0.1316, 0, 0.5137], ["Sn", "1b", 0.4754, 0.5, 0.745], ["Sn", "1b", 0.6082, 0.5, 0.2507], ["S", "1a", 0.1772, 0, 0.2558], ["S", "1a", 0.8878, 0, 0.7561], ["S", "1b", 0.4915, 0.5, 0.9761], ["S", "1b", 0.7225, 0.5, 0.4786]], "relaxed_in": "r²SCAN+rVV10", "starting_structure": "a calculated one from the Open Quantum Materials Database"}, "ground_state": {"method": "r²SCAN+rVV10", "program": "dft", "energy_above_hull_meV_per_atom": 56, "magnetic_order": "none"}, "notes_on_the_results": {"notes": ["ε∞ is 13.43 and ε₀ is 42.6, and 1/ε∞ − 1/ε₀, as a mean over directions, is 0.0506. The longitudinal polar modes that screen most lie between 17 and 35 meV.", "Electrons, at a point near k = (0, 0.4, 0): the conductivity mass is 0.23, and α uses ⟨√m⟩² = 0.23. Summed over the polar modes, α is 0.55, and with a mean phonon of 28 meV the length √(ħ/2mω) is 24.2 Å. The polaron is bound by 15.6 meV, and its mass is 0.25. Another valley at the zone-boundary point k = (0, 0.5, 0.5), 0.09 eV further from the gap, is left out.", "Holes, at a point near k = (0.47, 0, −0.3): the conductivity mass is 0.20, and α uses ⟨√m⟩² = 0.22. Summed over the polar modes, α is 0.56, and with a mean phonon of 28 meV the length √(ħ/2mω) is 24.8 Å. The polaron is bound by 15.5 meV, and its mass is 0.23. By direction and band, the masses run from about 0.14 to 0.63 or more, so one mass stands for them only roughly.", "With so narrow a calculated gap, ε∞ and a light band's mass can be far off, and the polarons' values with them.", "The remaining notes are on the crystal's structure and ground state.", "At its size, the gap in r²SCAN+rVV10 is typically 20 to 40% too narrow, by our tests, and can be under half the real one."]}, "run_times": {"this_property": ["r²SCAN+rVV10 finite-difference Γ-point phonons with their ground state (8 atoms, 196 k-points): 97 s on 16 vCPUs (AMD EPYC).", "r²SCAN DFPT permittivity and Born charges with their ground state (8 atoms, 196 k-points, 432-point k-mesh for the density and further k-points of its own for the field's response): 2.8 min on 16 vCPUs (AMD EPYC).", "r²SCAN+rVV10 single point with band energies, 2 runs (8 atoms, 120 k-points): 7 s (bands at 196 k-points) and 11 s (bands at 197 k-points) on 16 vCPUs (AMD EPYC).", "r²SCAN+rVV10 single point with band energies, 4 runs (8 atoms, 120 k-points): from 14 s (bands at 1 k-point) to 24 s (bands at 40 k-points) on 4 vCPUs (Intel Xeon), summing to 82 s.", "Together these used 81 vCPU-minutes."]}}